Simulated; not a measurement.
{"property": "migration barrier of a dopant or an impurity", "host": "HfO2", "host_structure": "monoclinic", "guest": "P", "defect": "interstitial P", "charge": 5, "unpaired_electrons": 0, "choice_of_charge": "A rough first look in r²SCAN tried the charges +5, +3, +1 and −1. This one was taken as the lowest of those over part of the gap. It needn't be the stable one at a given Fermi level.", "definition": "The highest point of the lowest path that was found on which the guest can travel without end in at least one direction, counted from the defect's lowest form (a form is a relaxed local minimum), at a fixed charge and spin. As for diffusion in equilibrium, the path needn't pass through that form, though a guest that starts there has to get out of it first. The guest may take a host atom's site while that atom stays beside it (within 3.3 Å for the lowest form, unless the path has a lower one, and about 4.7 Å on the way, or 0.3 Å more in the larger cell). It leaves out the energy to form the defect, and any trapping at others.", "method": "Plane-wave PAW DFT in our DFT code, on the host's r²SCAN lattice, with the supercell fixed and all atoms free. Forms were relaxed from many starts and joined by climbing-image elastic bands, in r²SCAN at 420 eV, in 96 sites with one mean-value k-point. The search then went on from its low forms and hops in 240 sites with the Γ point. In all it took 199 relaxations and 149 bands in r²SCAN. r²SCAN's barrier is from single points on the deciding structures, at 520 eV with one mean-value k-point. HSE06's adds to each of those the change from r²SCAN to HSE06 in the 96-site cell, where both relaxed the forms and the bands. HSE06 had no search of its own. The barrier has no spin polarisation. Single points at 420 eV, with the searches' k-points, then tested the lowest form and the highest saddle against r²SCAN's triplet and, if that lay under 2.5 eV above, against a start with opposite spins. Warnings about magnetism can come from those. A charged cell has a uniform background, and no correction, which would nearly cancel in a barrier. There is no zero-point, thermal, spin–orbit or added dispersion term.", "known_errors": "Against measured barriers of interstitials, r²SCAN missed 13 in covalent semiconductors, mostly silicon, by 0.11 eV on average (at worst 0.75 too low); 5 of H, Li and He in TiO₂, SnO₂ and In₂O₃ by 0.42 eV on average (at worst 1.15 too low); and 10 loosely measured ones, most in nitrides, by 0.43 eV on average (at worst 1.15 too low). HSE06 did about as well. None was of a halogen or in HfO₂, ZrO₂ or Al₂O₃, and a measured barrier can include trapping or be along a harder direction. The search can miss a lower form or path. A second one, with other random starts and twice the effort, moved 3 of 97 barriers by over 0.1 eV. VASP, on the same structures, came within 0.02 eV of 18 r²SCAN barriers of closed-shell defects in hosts with a gap, on average, and 0.11 at worst.", "migration_barrier_eV": {"r2SCAN": 2.34, "HSE06": 2.43}, "r2SCAN_barrier_is_for_travel": "within the (1 0 0) plane", "directions": {"about": "These are r²SCAN's as relaxed, and those by extent count from form A. Directions and planes are in the conventional cell, and stand for their equivalents, which together may span more dimensions than one path does. All but the lowest had a lighter search, and so are upper bounds.", "r2SCAN_barriers_by_extent_of_travel_eV": {"within the (1 0 0) plane": 2.33, "in all three dimensions": 3.4}}, "path": {"about": "Structures and energies here are r²SCAN's as relaxed, before the final single points, and energies count from form A. A letter stands for all of a form's copies by symmetry, and a hop may be taken either way. Up to five of the lowest forms are listed, with those on the path. Other atoms than those named may lie well off their sites.", "forms": {"A": {"r2SCAN_energy_eV": 0.0, "is": "P between the sites. Nearest to the guest are 5 O at 1.61 to 1.70 Å."}, "B": {"r2SCAN_energy_eV": 0.01, "is": "P between the sites. Nearest to the guest are 4 O at 1.53 to 1.55 Å."}, "C": {"r2SCAN_energy_eV": 0.31, "is": "P between the sites, with a displaced Hf atom 2.9 Å from it. Nearest to the guest are 4 O at 1.53 to 1.55 Å."}, "D": {"r2SCAN_energy_eV": 0.59, "is": "P between the sites. Nearest to the guest are 4 O at 1.54 to 1.56 Å."}, "E": {"r2SCAN_energy_eV": 0.61, "is": "P between the sites. Nearest to the guest are 4 O at 1.51 to 1.55 Å."}, "F": {"r2SCAN_energy_eV": 0.76, "is": "P between the sites. Nearest to the guest are 4 O at 1.51 to 1.55 Å."}, "G": {"r2SCAN_energy_eV": 0.99, "is": "P between the sites. Nearest to the guest are 4 O at 1.50 to 1.54 Å."}}, "hops": [{"hop": 1, "between": ["F", "A"], "largest_moves": "P by 1.2 Å", "r2SCAN_energies_along_it_eV": [0.76, 1.6, 1.07, 0.91, 0.59, 0.0]}, {"hop": 2, "between": ["F", "G"], "largest_moves": "P by 1.1 Å", "r2SCAN_energies_along_it_eV": [0.76, 1.35, 1.79, 1.28, 0.99]}, {"hop": 3, "between": ["G", "B"], "largest_moves": "P by 1.4 Å", "r2SCAN_energies_along_it_eV": [0.99, 1.38, 2.33, 1.42, 0.24, 0.01], "is_the_highest": true}, {"hop": 4, "between": ["A", "B"], "largest_moves": "O by 0.7 Å and P by 0.5 Å", "r2SCAN_energies_along_it_eV": [0.0, 0.12, 0.24, 0.1, 0.01]}], "a_sequence_of_hops_that_repeats": [1, 2, 3, 4], "at_the_highest_saddle": "Nearest to the guest are 4 O at 1.52 to 1.71 Å."}, "r2SCAN_as_relaxed_by_sites_in_the_supercell_eV": {"96": 2.38, "240": 2.33, "96, for the larger cell's form and saddle": 2.39}, "structures": {"about": "The cells are the host's r²SCAN ones. The atoms are those within 4.5 Å of the guest, in Å from it, as r²SCAN relaxed them. The saddle needn't lie beside the lowest form.", "space_group": "P2_1/c (14)", "conventional_cell_ang": [[5.114, 0.0, 0.0], [0.0, 5.182, 0.0], [-0.871, 0.0, 5.223]], "supercell_ang": [[-3.373, 10.363, -10.446], [3.373, 10.363, 10.446], [14.471, 0.0, 5.223]], "lowest_form": ["P 0.00 0.00 0.00", "O 1.48 -0.62 -0.02", "O -0.18 0.82 1.40", "O -0.45 -0.51 -1.49", "O -0.76 -1.29 0.68", "O 0.20 1.53 -0.71", "Hf 1.75 0.57 -1.87", "Hf -2.29 0.00 1.60", "O -2.60 1.42 0.07", "O 2.64 1.55 -0.05", "Hf -1.65 -2.30 -1.17", "Hf 0.99 -2.68 1.09", "Hf 1.08 2.72 1.02", "O 1.59 -1.16 2.46", "O 0.17 -3.16 -0.85", "O -3.13 -1.08 -0.12", "Hf 3.21 0.08 1.52", "O -1.26 -0.65 3.30", "Hf -1.57 3.02 -1.15", "O 1.97 1.55 2.61", "O -2.14 1.54 -2.54", "O 0.66 1.16 -3.42", "O -0.73 3.56 0.74", "Hf 0.52 0.34 3.67", "O 2.47 -1.10 -2.74", "O -2.57 -1.13 -2.76", "Hf -1.13 0.07 -3.79", "Hf -3.76 0.42 -1.58", "O -3.06 1.54 2.69", "O 2.50 -3.60 0.02", "O -0.27 -4.02 1.75", "O 4.14 -1.48 0.64", "O 3.14 1.66 -2.70"], "highest_saddle": ["P 0.00 0.00 0.00", "O 0.63 -0.69 1.20", "O -1.54 -0.13 -0.13", "O 0.92 0.60 -1.09", "O -0.07 1.55 0.71", "O 0.22 -1.68 -1.31", "Hf -1.00 1.84 -1.52", "Hf 2.00 1.33 1.06", "Hf -1.44 -1.73 1.58", "Hf 2.23 -1.13 -1.67", "O -1.49 0.22 -2.70", "O 3.20 0.02 -0.02", "O -0.21 -3.17 0.87", "O -2.27 0.04 2.53", "O -2.48 -2.48 -0.16", "O -2.28 2.70 -0.21", "Hf -3.07 -1.09 -1.74", "O 0.33 3.19 -1.88", "O 2.77 -2.50 -0.19", "O 1.36 -0.44 -3.50", "O 2.74 0.12 2.61", "O 2.72 2.72 -0.21", "Hf -3.53 1.17 1.03", "Hf -0.83 -3.62 -1.11", "O -0.49 -2.09 3.33", "Hf 1.29 -1.08 3.68", "Hf -0.40 -1.36 -3.86", "O -4.00 0.52 -0.89", "O -1.83 -2.53 -2.79", "O 2.28 -2.55 2.41", "O 0.10 0.48 4.19", "Hf -1.30 3.83 1.47", "O 2.40 2.67 2.44", "Hf 3.91 -1.48 1.43", "O -0.46 3.05 3.24", "Hf 1.65 -4.05 1.00"]}, "warnings_in_any_run_including_those_set_aside": {"cutoff_below_recommended": "The cutoff of 420 eV is below the recommended 500 eV.", "lost_moment": "An atom or the cell lost its initial magnetic moment.", "changed_spin": "The magnetic moment of an atom or the cell changed by 0.1 Bohr magnetons between two SCF runs.", "changed_orbitals": "An atom's p, d or f electrons moved to other orbitals or atoms between two SCF runs.", "neb_end_point": "The first end point is at least 1.022 eV higher than another geometry on the same side of the energy maximum, so the barrier from this end point is underestimated."}, "run_times": ["a first look at one charge, with several r²SCAN relaxations side by side, in our DFT code (97 atoms): 616 s on 16 vCPUs (AMD EPYC).", "a stretch of the search, which is many r²SCAN relaxations and elastic bands, in our DFT code, 6 runs (97 to 241 atoms): 386 to 6,482 s each on 16 vCPUs (AMD EPYC).", "r²SCAN single point, in our DFT code, 2 runs (97 atoms): 30 to 44 s each on 16 vCPUs (AMD EPYC).", "r²SCAN single point, at the higher cutoff and on the finer mesh, in our DFT code, 2 runs (241 atoms): 150 to 159 s each on 16 vCPUs (AMD EPYC).", "relaxations in r²SCAN and then in HSE06, in our DFT code (97 atoms): 176 s on 16 vCPUs (AMD EPYC).", "elastic bands in r²SCAN and then in HSE06, with their ends' relaxations, in our DFT code (97 atoms): 526 s on 16 vCPUs (AMD EPYC).", "HSE06 single point, in our DFT code (97 atoms): 117 s on 16 vCPUs (AMD EPYC).", "r²SCAN single points that test a closed shell against spin-polarised states, in our DFT code, 3 runs (97 to 241 atoms): 100 to 255 s each on 16 vCPUs (AMD EPYC)."]}